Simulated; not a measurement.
{"formula": "La2Co3IrAs4", "space_group": "P-4m2", "property": "plasma frequency and Fermi velocity", "method": {"name": "r²SCAN", "program": "The DFT code and BoltzTraP2 26.3.1", "known_error": "In our tests on 28 metals, its plasma frequencies missed the measured ones by 13% in the median and were mostly too high, most of all in the magnets Fe and FeSn, at 1.7 and 2.6 times the measured."}, "notes": ["BoltzTraP2 interpolated the bands from 525 irreducible k-points. The sums over the Fermi surface are at 300 K, without spin–orbit coupling. The plasma frequency is Drude's, unscreened. All electrons are taken to have one mean free path λ, which isn't calculated. Correlations that make electrons heavier are left out.", "These are the figures of the magnetic order that is given, and can change much with that order.", "The remaining notes are on the crystal's structure and ground state.", "r²SCAN puts the magnetic metals Cr, Fe and Co too low in energy beside many of their compounds, so one that has been made can seem unstable, most of all where that element is among its competing phases.", "r²SCAN can give a metal moments that are too large, or that the real one lacks, and can choose the wrong order."], "values": {"plasma_frequency_eV": 2.44, "rms_fermi_velocity_1e5_m_per_s": 2.88, "resistivity_times_mean_free_path_1e-16_ohm_m2": 27.5, "lowest_plasma_frequency_eV": 1.93, "highest_plasma_frequency_eV": 2.65, "resistivity_times_mean_free_path_along_best_axis_1e-16_ohm_m2": 24.1, "resistivity_times_mean_free_path_along_worst_axis_1e-16_ohm_m2": 38.4}, "structure": {"cell": {"a": 4.243, "c": 9.527}, "sites": [["La", "2g", 0, 0.5, 0.2571], ["Co", "1a", 0, 0, 0], ["Co", "2g", 0, 0.5, 0.6086], ["Ir", "1b", 0.5, 0.5, 0], ["As", "1c", 0.5, 0.5, 0.5], ["As", "1d", 0, 0, 0.5], ["As", "2g", 0, 0.5, 0.861]], "relaxed_in": "r²SCAN", "starting_structure": "a calculated one from the Alexandria database"}, "ground_state": {"method": "r²SCAN", "program": "dft", "energy_above_hull_meV_per_atom": 118, "magnetic_order": "antiferromagnetic"}, "notes_on_the_results": {"notes": ["The plasma frequency is 2.65 eV in the ab plane and 1.93 along c, with a root mean square of 2.44. On their own k-mesh, these sums have 0.47 states per eV and atom at the Fermi level.", "The resistivity times λ is 24.1 × 10⁻¹⁶ Ω m² in the ab plane and 38.4 along c, with a harmonic mean of 27.5."]}, "run_times": {"this_property": ["r²SCAN single point with band energies, 8 runs (20 atoms, 288 k-points, spin-polarised): from 75 s (bands at 30 k-points) to 4.6 min (bands at 320 k-points) on 16 vCPUs, summing to 26 min.", "BoltzTraP2, band interpolation and Boltzmann transport, 4 runs (20 atoms, 16 bands): from 4 s (30 irreducible k-points) to 8 s (525 irreducible k-points) on 4 vCPUs (AMD EPYC), summing to 21 s.", "Together these used 7.1 vCPU-hours."]}}